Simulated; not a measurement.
{"formula": "SrCa2Cu", "space_group": "Cmcm", "property": "electric field gradients and quadrupole couplings", "method": {"name": "r²SCAN", "program": "dft", "known_error": "In our tests on 74 crystals, 83 quadrupole couplings of various elements lay typically 10% from the measured ones, and within 25% four times in five, though small ones can be far off."}, "notes": ["The gradients are for atoms at rest. Vzz is the tensor's principal value of largest size. A coupling is the size of eQVzz/h, for the isotope's tabulated quadrupole moment Q (Stone, IAEA, INDC(NDS)-0833, 2021)."], "caution": "Some of these results are doubtful; see the notes after them.", "structure": {"cell": {"a": 4.144, "b": 13.435, "c": 10.193}, "sites": [["Sr", "4c", 0, 0.0786, 0.25], ["Ca", "8f", 0, 0.3511, 0.0697], ["Cu", "4c", 0, 0.7566, 0.25]], "relaxed_in": "r²SCAN", "starting_structure": "a calculated one from the Alexandria database"}, "values": {"sites": {"Sr": {"Vzz_1e21_V_per_m2": -2.9, "asymmetry": 0.59, "isotope": "87Sr", "quadrupole_coupling_size_MHz": 21.4, "highest_NQR_line_MHz": 3.47}, "Ca": {"Vzz_1e21_V_per_m2": 0.47, "asymmetry": 0.67, "isotope": "43Ca", "quadrupole_coupling_size_MHz": 0.467, "highest_NQR_line_MHz": 0.095}, "Cu": {"Vzz_1e21_V_per_m2": 2.4, "asymmetry": 0.92, "Vzz_axis": "along a", "isotope": "63Cu", "quadrupole_coupling_size_MHz": 12.7, "highest_NQR_line_MHz": 7.21}}}, "ground_state": {"method": "r²SCAN", "program": "dft", "energy_above_hull_meV_per_atom": 61, "magnetic_order": "none"}, "notes_on_the_results": {"notes": ["By Löwdin's projections, Cu's d orbitals hold 9.78 electrons, and dxy + dx²−y² − (dxz + dyz)/2 − dz² is +0.01, with z along the axis of Vzz. These counts move charge from anions to cations, so they compare only between sites with like neighbours, and to about 0.03 electron. A positive imbalance makes Vzz more positive, but uneven p orbitals, which aren't counted, often outweigh it.", "At Sr and Ca, a coarser mesh of k-points may change the gradient by up to a quarter, or by 0.04 × 10²¹ V/m² where it is small.", "Where the asymmetry is near 1, Vzz's sign and axis say little."]}, "run_times": {"this_property": ["r²SCAN single point with electric field gradients, 2 runs (8 atoms): 28 s (750 k-points) and 30 s (1,500 k-points) on 16 vCPUs (Intel Xeon).", "r²SCAN single point (8 atoms, 324 k-points): 40 s on 4 vCPUs (Intel Xeon).", "Together these used 18 vCPU-minutes."]}}